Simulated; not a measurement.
{"material": "amorphous SiO₂/largely crystalline HfO₂ with an oxide layer of 75% Ge and 25% Ta", "family": "dipole layers between amorphous silica and largely crystalline hafnia", "design": {"dopant": "Ta", "codopant": "Ge", "share": 75}, "added_cations_1e14_per_cm2": {"Ge": 5.44, "Ta": 1.81}, "method": "Learned potentials made this structure. NEP89 quenched the two films, and PET-MAD relaxed them, and then, with every mass set to 25 u, melted the middle of the stack at 5000 K, held it at 3200 K for 4.5 ps, cooled it to 1400 K in 9 ps and then to 100 K, and relaxed it. r²SCAN at 500 eV (PAW, Γ point, dipole correction) then relaxed it for up to 12 steps, towards 0.12 eV/Å. Atoms tagged 0 stayed where the potentials put them, and those tagged 2 moved as one body. The undoped stacks' and crystalline oxides' values were calculated beforehand in the DFT code, with the same PAW files. A threshold shift is the vacuum step of a blank, which is the same stack with a layer of HfO₂, less this stack's.", "check_against_measurements": "This method missed its check: for six elements, differences between mean shifts were 0.32 V off, where 0.25 was allowed and predicting no change gives 0.44. That supports a large change's direction, and not its size. The other quantities are unchecked. No measured shift was compared for Ge.", "limits": "There is no silicon channel, gate metal or fixed charge, and the layer was put at the interface by hand. The potentials have no explicit long-range electrostatics. PET-MAD's energies favour large dipoles more than r²SCAN's do, so it probably exaggerates differences between layers. The slab's free faces can set its gap. The melt's height is fixed by an assumed volume for each oxide, which the added thickness mostly repeats.", "note": "This is one small glass. Its step scatters from glass to glass by 0.6 to 1.2 V, depending on the layer, so only the mean of many is a prediction. A state's shares are as the DFT code divides it among the atoms, and another division would give other shares.", "zero_of_the_shifts": "The blank only adds HfO₂ to HfO₂, which should shift nothing, yet its vacuum step lies 0.26 ± 0.05 V from that of the stack with no layer, for an unknown cause. So the zero of these shifts is unsure by about that much, and those from the blank were mostly more negative than the measured ones. This layer's mean shift is negative from the blank and positive from the stack with no layer, so the calculation doesn't show which way it moves a threshold.", "threshold_shift_of_all_cells_V": {"mean": -0.209, "standard_error": 0.072, "cells": 126, "mean_from_the_stack_with_no_layer": 0.06}, "r2SCAN": {"vacuum_step_hafnia_less_silica_eV": -1.17, "slab_gap_eV": 3.575, "highest_filled_state_shares": {"Si": 0.0, "O": 0.95, "Hf": 0.04, "Ge": 0.0, "Ta": 0.01}, "lowest_empty_state_shares": {"Si": 0.02, "O": 0.56, "Hf": 0.03, "Ge": 0.34, "Ta": 0.04}, "threshold_shift_V": -0.303, "largest_force_left_eV_per_angstrom": 0.108, "dopants": {"Ge": {"effective_coordination_number": 4.02, "oxygen_bond_angstrom": 1.756, "share_of_its_oxygens_on_Si": 0.18, "share_of_its_oxygens_on_Hf": 0.29}, "Ta": {"effective_coordination_number": 5.18, "oxygen_bond_angstrom": 1.937, "share_of_its_oxygens_on_Si": 0.0, "share_of_its_oxygens_on_Hf": 0.82}}, "Si_O_Si_bridges": 46, "oxygens_on_one_Si": 4, "O_O_bonds": 0}, "structure_from_the_learned_potentials": {"cell_angstrom": [10.5, 10.5, 29.0], "elements": "Si Si O O O O O Si O O Si O O O Si O O O Si O O Si Si O O O O Si O O O O Si O Si O Si O Si O O O O O Si O Si Si Si O O Si Si O O O O O O Si O O O O O Si O Si Si O Si O O O O Hf O Hf Hf Hf O O O O O O Hf Hf Hf O O O Hf Hf Hf O O O O O Hf O O O O Hf Hf O O Hf O Hf O O O Hf Hf O O O Hf Hf O O Hf O Hf Hf O Hf O Hf O O O O O O O O O O O O Ge O Ta O O O O O O O O Ge O O O Ge O Ta O Ge O O O Ge Ge", "tags": "0001110101000000110010010001101100011110110111111000000001011011000101102221221221121121121221121121222211112222121212121211112221221111111122221111111111111111111111111", "positions_angstrom": [[7.484, 8.54, 6.093], [7.099, 0.85, 6.082], [1.597, 6.34, 5.751], [6.34, 1.057, 11.896], [3.728, 1.018, 12.152], [8.403, 9.957, 11.328], [4.735, 9.194, 8.76], [1.493, 7.76, 10.932], [6.748, 2.186, 5.215], [0.211, 1.458, 11.484], [2.865, 2.581, 6.218], [6.34, 3.605, 7.326], [8.898, 7.745, 6.14], [1.711, 3.65, 5.781], [1.023, 4.974, 6.392], [5.766, 0.5, 6.982], [3.812, 5.695, 12.393], [4.969, 3.341, 12.103], [5.43, 6.338, 5.857], [4.28, 2.982, 5.578], [8.292, 2.071, 10.599], [6.027, 9.98, 8.232], [9.657, 0.68, 7.912], [9.436, 5.377, 9.889], [5.428, 6.012, 7.472], [2.886, 7.628, 7.708], [1.308, 4.886, 7.994], [3.68, 4.242, 11.701], [1.408, 6.307, 10.218], [9.919, 5.189, 6.201], [6.768, 0.207, 9.453], [7.85, 5.784, 12.116], [6.574, 5.019, 8.109], [10.076, 2.051, 8.706], [5.82, 3.424, 5.785], [3.556, 4.192, 10.056], [7.472, 0.67, 10.821], [2.347, 3.443, 12.274], [2.731, 6.402, 13.4], [6.456, 7.503, 5.427], [2.27, 1.905, 10.11], [8.169, 7.627, 10.165], [7.07, 8.876, 7.641], [1.902, 7.449, 12.475], [4.988, 1.824, 11.514], [6.771, 5.195, 9.748], [8.052, 6.008, 10.479], [1.414, 2.568, 11.297], [9.148, 8.952, 10.273], [3.097, 2.569, 7.818], [2.08, 8.963, 5.622], [1.762, 10.338, 6.452], [2.645, 7.499, 6.103], [8.332, 1.097, 7.102], [2.472, 10.2, 7.896], [7.482, 9.965, 5.282], [10.321, 6.966, 8.151], [2.566, 8.671, 10.123], [4.007, 6.961, 5.414], [0.38, 5.732, 9.127], [2.962, 2.82, 16.439], [2.395, 1.121, 5.697], [9.441, 9.921, 8.966], [4.795, 1.932, 9.888], [0.201, 0.15, 6.782], [9.241, 6.435, 7.03], [7.943, 5.784, 7.722], [9.85, 2.306, 10.302], [3.154, 8.936, 8.63], [0.05, 8.477, 10.915], [3.448, 2.693, 9.359], [5.884, 4.93, 5.129], [5.646, 4.191, 21.854], [5.649, 7.692, 21.848], [8.174, 0.698, 22.049], [7.945, 5.873, 18.501], [8.171, 7.696, 22.046], [4.39, 0.691, 23.432], [5.61, 0.746, 19.706], [9.64, 4.194, 23.444], [2.92, 7.688, 22.039], [5.583, 2.364, 16.651], [1.456, 9.448, 20.229], [0.399, 0.704, 21.85], [1.97, 5.297, 14.227], [1.596, 5.862, 20.118], [4.391, 4.189, 23.437], [5.319, 4.139, 19.773], [2.788, 9.466, 18.554], [5.68, 2.443, 23.812], [1.585, 7.736, 18.428], [0.395, 4.192, 21.861], [9.64, 7.694, 23.432], [1.713, 4.14, 15.883], [0.235, 4.033, 19.799], [3.24, 2.437, 23.866], [9.597, 2.458, 19.445], [3.515, 4.306, 18.715], [0.431, 9.446, 23.795], [4.479, 0.981, 14.91], [1.808, 9.442, 22.327], [0.398, 7.69, 21.85], [2.924, 0.694, 22.041], [3.241, 9.439, 23.853], [8.615, 4.236, 17.351], [0.051, 0.578, 19.684], [2.804, 2.386, 18.382], [6.272, 4.649, 17.946], [8.49, 5.949, 23.865], [9.643, 0.695, 23.435], [5.65, 0.702, 21.852], [1.804, 2.442, 22.34], [9.496, 7.098, 17.596], [5.679, 9.442, 23.799], [8.903, 6.387, 14.785], [7.056, 5.944, 22.337], [9.701, 2.448, 17.16], [8.171, 4.195, 22.058], [4.415, 6.081, 20.03], [3.241, 5.944, 23.863], [5.52, 7.831, 19.736], [7.058, 9.446, 22.336], [0.183, 2.937, 15.557], [9.545, 5.781, 19.77], [8.081, 9.475, 17.991], [4.279, 2.299, 19.815], [4.388, 7.689, 23.427], [1.803, 5.939, 22.34], [8.492, 9.445, 23.864], [0.135, 7.586, 19.732], [0.43, 5.946, 23.811], [7.056, 2.445, 22.342], [2.183, 9.938, 13.864], [6.713, 2.471, 20.185], [4.08, 0.624, 17.918], [6.536, 0.259, 17.817], [6.881, 5.862, 20.214], [4.317, 9.547, 19.935], [6.863, 9.527, 20.162], [1.589, 2.527, 20.238], [8.492, 2.444, 23.871], [5.679, 5.943, 23.804], [0.432, 2.441, 23.814], [2.92, 4.19, 22.054], [2.042, 8.744, 15.139], [4.075, 7.723, 18.228], [2.938, 6.191, 18.631], [4.909, 9.27, 13.203], [0.571, 7.867, 15.149], [8.066, 2.142, 16.039], [9.469, 9.217, 19.564], [2.632, 9.432, 16.542], [3.413, 7.487, 14.577], [0.924, 3.674, 17.926], [6.929, 4.466, 14.668], [5.175, 8.295, 14.611], [6.979, 7.66, 18.268], [8.516, 9.031, 16.075], [9.455, 0.523, 17.863], [7.511, 5.914, 13.837], [5.48, 9.239, 16.029], [6.952, 3.567, 16.349], [0.327, 3.608, 10.583], [3.797, 0.085, 13.597], [2.393, 5.754, 16.915], [6.192, 7.002, 14.182], [1.546, 0.715, 18.384], [5.191, 0.561, 16.497], [9.5, 7.625, 15.889]]}, "structure_after_r2SCAN": {"cell_angstrom": [10.5, 10.5, 29.0], "elements": "Si Si O O O O O Si O O Si O O O Si O O O Si O O Si Si O O O O Si O O O O Si O Si O Si O Si O O O O O Si O Si Si Si O O Si Si O O O O O O Si O O O O O Si O Si Si O Si O O O O Hf O Hf Hf Hf O O O O O O Hf Hf Hf O O O Hf Hf Hf O O O O O Hf O O O O Hf Hf O O Hf O Hf O O O Hf Hf O O O Hf Hf O O Hf O Hf Hf O Hf O Hf O O O O O O O O O O O O Ge O Ta O O O O O O O O Ge O O O Ge O Ta O Ge O O O Ge Ge", "tags": "0001110101000000110010010001101100011110110111111000000001011011000101102221221221121121121221121121222211112222121212121211112221221111111122221111111111111111111111111", "positions_angstrom": [[7.484, 8.54, 6.093], [7.099, 0.85, 6.082], [1.597, 6.34, 5.751], [6.39, 1.106, 11.89], [3.808, 1.024, 12.007], [8.394, 9.934, 11.314], [4.735, 9.194, 8.76], [1.474, 7.779, 10.891], [6.748, 2.186, 5.215], [0.26, 1.424, 11.461], [2.865, 2.581, 6.218], [6.34, 3.605, 7.326], [8.898, 7.745, 6.14], [1.711, 3.65, 5.781], [1.023, 4.974, 6.392], [5.766, 0.5, 6.982], [3.814, 5.714, 12.312], [5.013, 3.385, 12.058], [5.43, 6.338, 5.857], [4.28, 2.982, 5.578], [8.33, 2.058, 10.592], [6.027, 9.98, 8.232], [9.657, 0.68, 7.912], [9.447, 5.344, 9.848], [5.428, 6.012, 7.472], [2.886, 7.628, 7.708], [1.308, 4.886, 7.994], [3.695, 4.246, 11.668], [1.407, 6.316, 10.202], [9.919, 5.189, 6.201], [6.768, 0.209, 9.453], [7.892, 5.797, 12.022], [6.574, 5.019, 8.109], [10.076, 2.051, 8.706], [5.82, 3.424, 5.785], [3.538, 4.209, 10.031], [7.496, 0.67, 10.81], [2.401, 3.398, 12.271], [2.716, 6.41, 13.296], [6.456, 7.503, 5.427], [2.307, 1.904, 10.087], [8.169, 7.621, 10.085], [7.07, 8.876, 7.641], [1.908, 7.498, 12.416], [5.062, 1.88, 11.45], [6.77, 5.177, 9.732], [8.065, 6.006, 10.405], [1.453, 2.545, 11.286], [9.132, 8.945, 10.243], [3.097, 2.569, 7.818], [2.08, 8.963, 5.622], [1.762, 10.338, 6.452], [2.645, 7.499, 6.103], [8.332, 1.097, 7.102], [2.472, 10.2, 7.896], [7.482, 9.965, 5.282], [10.321, 6.966, 8.151], [2.55, 8.693, 10.107], [4.007, 6.961, 5.414], [0.387, 5.731, 9.113], [3.088, 2.728, 16.124], [2.395, 1.121, 5.697], [9.433, 9.925, 8.953], [4.866, 2.009, 9.826], [0.201, 0.15, 6.782], [9.241, 6.435, 7.03], [7.943, 5.784, 7.722], [9.888, 2.287, 10.308], [3.154, 8.936, 8.63], [0.028, 8.472, 10.882], [3.474, 2.71, 9.342], [5.884, 4.93, 5.129], [5.834, 4.094, 21.547], [5.836, 7.595, 21.54], [8.361, 0.601, 21.741], [8.117, 5.779, 18.222], [8.358, 7.599, 21.738], [4.577, 0.594, 23.124], [5.757, 0.672, 19.419], [9.827, 4.097, 23.136], [3.107, 7.591, 21.731], [5.688, 2.306, 16.502], [1.636, 9.349, 19.928], [0.587, 0.607, 21.543], [1.885, 5.315, 14.048], [1.769, 5.762, 19.801], [4.579, 4.092, 23.13], [5.478, 4.042, 19.476], [2.95, 9.373, 18.282], [5.867, 2.346, 23.504], [1.753, 7.643, 18.117], [0.583, 4.094, 21.553], [9.827, 7.598, 23.125], [1.794, 4.017, 15.624], [0.39, 3.927, 19.504], [3.428, 2.34, 23.559], [9.771, 2.343, 19.178], [3.688, 4.205, 18.42], [0.619, 9.349, 23.487], [4.693, 0.94, 14.663], [1.996, 9.345, 22.02], [0.585, 7.593, 21.542], [3.111, 0.597, 21.734], [3.428, 9.342, 23.545], [8.754, 4.111, 17.089], [0.216, 0.472, 19.404], [2.968, 2.297, 18.076], [6.426, 4.593, 17.67], [8.678, 5.852, 23.558], [9.831, 0.598, 23.127], [5.838, 0.604, 21.545], [1.992, 2.344, 22.033], [9.68, 7.014, 17.346], [5.867, 9.345, 23.492], [8.935, 6.315, 14.652], [7.243, 5.847, 22.029], [9.832, 2.312, 16.862], [8.359, 4.098, 21.75], [4.582, 5.984, 19.725], [3.429, 5.847, 23.555], [5.678, 7.724, 19.43], [7.246, 9.349, 22.028], [0.314, 2.753, 15.258], [9.716, 5.673, 19.485], [8.202, 9.401, 17.81], [4.434, 2.207, 19.531], [4.576, 7.592, 23.119], [1.991, 5.842, 22.032], [8.68, 9.348, 23.556], [0.307, 7.474, 19.426], [0.618, 5.849, 23.504], [7.243, 2.348, 22.035], [2.264, 9.992, 13.656], [6.883, 2.38, 19.873], [4.216, 0.533, 17.653], [6.688, 0.197, 17.556], [7.058, 5.763, 19.92], [4.492, 9.447, 19.651], [7.047, 9.434, 19.837], [1.775, 2.463, 19.929], [8.68, 2.347, 23.563], [5.867, 5.846, 23.496], [0.619, 2.344, 23.506], [3.108, 4.093, 21.747], [2.072, 8.776, 14.896], [4.238, 7.639, 17.922], [3.105, 6.096, 18.314], [4.949, 9.172, 12.997], [0.583, 7.936, 14.862], [8.172, 2.03, 15.786], [9.652, 9.11, 19.316], [2.728, 9.424, 16.283], [3.432, 7.473, 14.437], [1.044, 3.595, 17.608], [6.999, 4.365, 14.44], [5.202, 8.234, 14.438], [7.139, 7.548, 17.981], [8.548, 8.96, 15.871], [9.592, 0.406, 17.604], [7.533, 5.869, 13.72], [5.563, 9.182, 15.828], [7.074, 3.469, 16.117], [0.355, 3.592, 10.598], [3.911, 0.045, 13.408], [2.576, 5.631, 16.619], [6.164, 6.871, 14.106], [1.689, 0.637, 18.101], [5.351, 0.501, 16.257], [9.572, 7.6, 15.669]]}, "run_times": ["melt and quench of 2 cells with the learned potential PET-MAD, 64 runs (169 atoms): 2,138 to 6,758 s each on 4 vCPUs (AMD EPYC, Intel Xeon).", "r²SCAN relaxation, 127 runs (169 atoms): 109 to 902 s each on 16 vCPUs (AMD EPYC, Intel Xeon).", "HSE06 single point, 4 runs (169 atoms): 449 to 876 s each on 16 vCPUs (AMD EPYC, Intel Xeon)."]}